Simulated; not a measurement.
{"formula": "YRh3C", "space_group": "Pm-3m", "property": "surface energy and work function", "of": {"face": "(1 1 0)", "terminations": ["YRhC, with 2 Rh at 1.47 Å beneath it as cut", "2 Rh, with YRhC at 1.47 Å beneath it as cut"]}, "method": {"name": "r²SCAN on a slab", "program": "dft", "known_error": "In our r²SCAN tests, work functions were 0.2 eV too low on average and up to 0.7 (37 faces of 16 crystals), and five elements' mean surface energies within 21% of measurement; compounds' are untested."}, "notes": ["The surface stress is rough: in our test on one face of a metal, it went from 0.8 to 1.9 N/m with the mesh and the thickness.", "The cut breaks 24.6 Rh–Rh (2.94 Å), 24.6 Y–Rh (2.94 Å) and 8.2 Rh–C (2.08 Å) bonds per nm², for the two new faces together.", "The slab's two sides differ, so its energy and stress are their means, and any pair of numbers is in the order of the terminations.", "The slab is bare and stoichiometric. A learned potential (PET-OMat) chose its cut and starting positions, from which r²SCAN relaxed it, with its middle held. A reconstruction may have been missed, and no other thickness was tried."], "values": {"mean_surface_energy_J_per_m2": 2.24, "work_function_eV": [3.42, 4.01], "mean_tensile_surface_stress_averaged_over_directions_N_per_m": 2.8, "outer_atoms_move_out_from_slab_middle_A": [{"Y": -0.05, "Rh": -0.11, "C": 0.07}, {"Rh": -0.17}]}, "structure": {"cell": {"a": 4.151}, "sites": [["Y", "1a", 0, 0, 0], ["Rh", "3c", 0, 0.5, 0.5], ["C", "1b", 0.5, 0.5, 0.5]], "relaxed_in": "r²SCAN", "starting_structure": "a calculated one from the Materials Project", "slab": {"atoms": 25, "thickness_A": 14.7, "surface_cell": {"a": 4.15, "b": 5.87, "gamma": 90.0}}}, "ground_state": {"method": "r²SCAN", "program": "dft", "energy_above_hull_meV_per_atom": 8, "magnetic_order": "none"}, "notes_on_the_results": {"notes": ["Another cut of this face gives 2.01 J/m²."]}, "run_times": {"this_property": ["The learned potential PET-OMat, first guess at the structure, which DFT may not use (5 atoms): 13 s on 4 vCPUs (Intel Xeon).", "The learned potential PET-OMat, screening and relaxations of candidate slabs, 3 runs (at most 112 atoms): from 27 s (1 face) to 85 s (7 faces) on 16 vCPUs (Intel Xeon), summing to 2.4 min.", "r²SCAN relaxation in a fixed cell, 5 runs (cell with vacuum): from 22 s (20 atoms, 81 k-points, 6 steps) to 98 s (60 atoms, 28 k-points, 7 steps) on 16 vCPUs (AMD EPYC), summing to 4.2 min.", "r²SCAN single point, 7 runs: from 19 s (20 atoms, 196 k-points, cell with vacuum) to 96 s (60 atoms, 60 k-points, cell with vacuum) on 16 vCPUs (AMD EPYC), summing to 5.5 min.", "r²SCAN single point, 3 runs (5 atoms): from 13 s (3,136 k-points) to 33 s (3,220 k-points) on 4 vCPUs (AMD EPYC), summing to 72 s.", "Together these used 3.3 vCPU-hours.", "These runs were for 5 cuts of its faces together."]}}